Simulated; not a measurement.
{"material": "amorphous Be₀.₇Y₀.₃O₁.₁₅ on GaN", "family": "amorphous insulators on GaN and silicon carbide", "design": {"channel": "GaN", "host": "Be", "guest": "Y", "share": 0.3, "nitrogen": 0}, "what": "one periodic stack of amorphous Be₀.₇Y₀.₃O₁.₁₅ and GaN(0001), with two interfaces", "formula": "Be42Ga120Y18H18N120O78", "method": "Quenched from the melt with the learned potential PET-MAD, and partly relaxed in r²SCAN with the channel's inner planes held. The barriers use this stack's line-up, HSE06 edges for the channel, and dielectric-dependent PBE0 edges for the vibrating glass. The channel is two mirrored halves, whose backs are capped with hydrogen and face each other across a gap.", "check_against_measurements": {"summary": "Barriers for holes were compared with 18 photoemission values from three groups, mostly of simple oxides on GaN. A change of insulator within one group's values was 0.63 eV off, against 1.03 eV for predicting no change, but among the metal oxides alone it was hardly better than predicting no change. Barriers for electrons failed the same check (1.6 eV off, no better than no change), and oxynitrides, the interface's own dipole and the other properties are unchecked.", "properties": {"barrier for holes": {"bar": "missed, with an error in a change of 0.63 eV, where 0.5 was allowed and predicting no change gives 1.03", "least_change_taken_as_resolved": "0.65 eV"}}, "failed": {"barrier for electrons": "an error in a change of 1.63 eV, against a bar of 0.50 and 1.60 for predicting no change"}}, "known_limit": "Against 12 measured cases on GaN and SiC, ten of this method's conduction edges were within about 0.8 eV, as often high as low. MgO's was about 3 eV too low, and that of an oxide of Al and Ti 1.5 eV too high. So a change in the barrier for electrons between insulators was no better than predicting none.", "caveats": ["By our own rule, a cell is partly crystallised if its cations' strongest Bragg peak is over half a perfect crystal's. Glassy ones have 0.15 to 0.4 of it, and some lie between.", "The hybrid's gaps of these glasses can miss those of real films by about 2 eV either way. Silica's is 9.9 eV against a measured 8.9 (Afanas'ev and Stesmans, 2000), and MgO's barriers on GaN are 2.3 eV for holes and 0.1 for electrons, against a measured 1.2 and 2.8 (Supardan and colleagues, 2019)."], "quench_ps": 13.8, "partly_crystallised": false, "strongest_bragg_peak_of_the_cations": 0.147, "barriers_ev": {"electrons": 2.216, "holes": 1.566}, "r2scan_gap_at_one_k_point_ev": 2.181, "largest_force_left_ev_angstrom": 0.084, "structure_from_learned_potential": {"lattice_angstrom": [[9.567, 5.524, 0.0], [-9.567, 5.524, 0.0], [0.0, 0.0, 44.079]], "sites_fractional": [["Ga", 0.0028, 0.4984, 0.6352], ["Ga", 0.1683, 0.8301, 0.6369], ["Ga", 0.995, 0.9964, 0.6373], ["Ga", 0.1674, 0.3301, 0.6351], ["Ga", 0.3352, 0.6679, 0.6362], ["Ga", 0.3342, 0.1571, 0.639], ["Ga", 0.4915, 0.487, 0.6376], ["Ga", 0.662, 0.8281, 0.6382], ["Ga", 0.4942, 0.9916, 0.6345], ["Ga", 0.6647, 0.3322, 0.6324], ["Ga", 0.8366, 0.6675, 0.6415], ["Ga", 0.8342, 0.1634, 0.6298], ["N", 0.1675, 0.6646, 0.6214], ["N", 0.3315, 0.9952, 0.6209], ["N", 0.1664, 0.1612, 0.6237], ["N", 0.3318, 0.4981, 0.6221], ["N", 0.5014, 0.8308, 0.6206], ["N", 0.4929, 0.3247, 0.6209], ["N", 0.6648, 0.6595, 0.6253], ["N", 0.8296, 0.9915, 0.6212], ["N", 0.6633, 0.1609, 0.621], ["N", 0.8362, 0.5032, 0.6228], ["N", 0.9995, 0.8318, 0.6239], ["N", 0.0027, 0.3327, 0.6197], ["Ga", 0.1675, 0.667, 0.5775], ["Ga", 0.3328, 0.9998, 0.5773], ["Ga", 0.1671, 0.1655, 0.5783], ["Ga", 0.3336, 0.5003, 0.5777], ["Ga", 0.5005, 0.8329, 0.5771], ["Ga", 0.4976, 0.3319, 0.5772], ["Ga", 0.6668, 0.6655, 0.5793], ["Ga", 0.8327, 0.9971, 0.577], ["Ga", 0.6651, 0.1654, 0.5765], ["Ga", 0.8346, 0.5021, 0.5779], ["Ga", 0.9997, 0.8326, 0.5786], ["Ga", 0.0016, 0.3347, 0.5762], ["N", 0.0, 0.5, 0.5631], ["N", 0.1667, 0.8333, 0.5631], ["N", 0.0, 0.0, 0.5631], ["N", 0.1667, 0.3333, 0.5631], ["N", 0.3333, 0.6667, 0.5631], ["N", 0.3333, 0.1667, 0.5631], ["N", 0.5, 0.5, 0.5631], ["N", 0.6667, 0.8333, 0.5631], ["N", 0.5, 0.0, 0.5631], ["N", 0.6667, 0.3333, 0.5631], ["N", 0.8333, 0.6667, 0.5631], ["N", 0.8333, 0.1667, 0.5631], ["Ga", 0.0, 0.5, 0.5187], ["Ga", 0.1667, 0.8333, 0.5187], ["Ga", 0.0, 0.0, 0.5187], ["Ga", 0.1667, 0.3333, 0.5187], ["Ga", 0.3333, 0.6667, 0.5187], ["Ga", 0.3333, 0.1667, 0.5187], ["Ga", 0.5, 0.5, 0.5187], ["Ga", 0.6667, 0.8333, 0.5187], ["Ga", 0.5, 0.0, 0.5187], ["Ga", 0.6667, 0.3333, 0.5187], ["Ga", 0.8333, 0.6667, 0.5187], ["Ga", 0.8333, 0.1667, 0.5187], ["N", 0.1667, 0.6667, 0.5042], ["N", 0.3333, 1.0, 0.5042], ["N", 0.1667, 0.1667, 0.5042], ["N", 0.3333, 0.5, 0.5042], ["N", 0.5, 0.8333, 0.5042], ["N", 0.5, 0.3333, 0.5042], ["N", 0.6667, 0.6667, 0.5042], ["N", 0.8333, 1.0, 0.5042], ["N", 0.6667, 0.1667, 0.5042], ["N", 0.8333, 0.5, 0.5042], ["N", 0.0, 0.8333, 0.5042], ["N", 1.0, 0.3333, 0.5042], ["Ga", 0.1667, 0.6667, 0.4598], ["Ga", 0.3333, 1.0, 0.4598], ["Ga", 0.1667, 0.1667, 0.4598], ["Ga", 0.3333, 0.5, 0.4598], ["Ga", 0.5, 0.8333, 0.4598], ["Ga", 0.5, 0.3333, 0.4598], ["Ga", 0.6667, 0.6667, 0.4598], ["Ga", 0.8333, 1.0, 0.4598], ["Ga", 0.6667, 0.1667, 0.4598], ["Ga", 0.8333, 0.5, 0.4598], ["Ga", 0.0, 0.8333, 0.4598], ["Ga", 1.0, 0.3333, 0.4598], ["N", 0.0, 0.5, 0.4452], ["N", 0.1667, 0.8333, 0.4452], ["N", 0.0, 0.0, 0.4452], ["N", 0.1667, 0.3333, 0.4452], ["N", 0.3333, 0.6667, 0.4452], ["N", 0.3333, 0.1667, 0.4452], ["N", 0.5, 0.5, 0.4452], ["N", 0.6667, 0.8333, 0.4452], ["N", 0.5, 0.0, 0.4452], ["N", 0.6667, 0.3333, 0.4452], ["N", 0.8333, 0.6667, 0.4452], ["N", 0.8333, 0.1667, 0.4452], ["Ga", 0.0, 0.5, 0.4008], ["Ga", 0.1667, 0.8333, 0.4008], ["Ga", 0.0, 0.0, 0.4008], ["Ga", 0.1667, 0.3333, 0.4008], ["Ga", 0.3333, 0.6667, 0.4008], ["Ga", 0.3333, 0.1667, 0.4008], ["Ga", 0.5, 0.5, 0.4008], ["Ga", 0.6667, 0.8333, 0.4008], ["Ga", 0.5, 0.0, 0.4008], ["Ga", 0.6667, 0.3333, 0.4008], ["Ga", 0.8333, 0.6667, 0.4008], ["Ga", 0.8333, 0.1667, 0.4008], ["N", 0.1667, 0.6667, 0.3863], ["N", 0.3333, 1.0, 0.3863], ["N", 0.1667, 0.1667, 0.3863], ["N", 0.3333, 0.5, 0.3863], ["N", 0.5, 0.8333, 0.3863], ["N", 0.5, 0.3333, 0.3863], ["N", 0.6667, 0.6667, 0.3863], ["N", 0.8333, 1.0, 0.3863], ["N", 0.6667, 0.1667, 0.3863], ["N", 0.8333, 0.5, 0.3863], ["N", 0.0, 0.8333, 0.3863], ["N", 1.0, 0.3333, 0.3863], ["H", 0.3333, 1.0, 0.3632], ["H", 0.1667, 0.1667, 0.3632], ["H", 0.3333, 0.5, 0.3632], ["H", 0.5, 0.8333, 0.3632], ["H", 0.6667, 0.6667, 0.3632], ["H", 0.6667, 0.1667, 0.3632], ["H", 0.8333, 0.5, 0.3632], ["H", 0.0, 0.8333, 0.3632], ["H", 1.0, 0.3333, 0.3632], ["Ga", 0.0042, 0.5063, 0.9993], ["Ga", 0.1672, 0.833, 0.9975], ["Ga", 0.0164, 0.015, 0.9993], ["Ga", 0.1744, 0.3403, 0.0001], ["Ga", 0.3491, 0.6722, 0.9981], ["Ga", 0.3378, 0.1754, 0.0018], ["Ga", 0.5102, 0.507, 0.9994], ["Ga", 0.6808, 0.8441, 0.0012], ["Ga", 0.5058, 0.0025, 0.9977], ["Ga", 0.6677, 0.3336, 0.0011], ["Ga", 0.837, 0.6704, 0.0005], ["Ga", 0.8317, 0.1667, 0.0025], ["N", 0.1767, 0.6704, 0.0127], ["N", 0.3355, 0.0017, 0.0121], ["N", 0.1747, 0.1772, 0.0164], ["N", 0.3415, 0.5037, 0.0142], ["N", 0.5095, 0.841, 0.0144], ["N", 0.5065, 0.3411, 0.0155], ["N", 0.6735, 0.6729, 0.0154], ["N", 0.8466, 0.0084, 0.0152], ["N", 0.6659, 0.1673, 0.0159], ["N", 0.8361, 0.5019, 0.0144], ["N", 0.0048, 0.8392, 0.0135], ["N", 0.0037, 0.338, 0.0134], ["Ga", 0.1687, 0.6675, 0.0578], ["Ga", 0.3337, 0.9996, 0.0578], ["Ga", 0.1672, 0.1679, 0.0596], ["Ga", 0.3347, 0.5006, 0.0585], ["Ga", 0.501, 0.8345, 0.0585], ["Ga", 0.501, 0.335, 0.0592], ["Ga", 0.6673, 0.6671, 0.0591], ["Ga", 0.8353, 0.0007, 0.0592], ["Ga", 0.6656, 0.1661, 0.0594], ["Ga", 0.8336, 0.5, 0.0588], ["Ga", 0.0009, 0.8344, 0.0582], ["Ga", 0.0009, 0.3344, 0.0585], ["N", 0.0, 0.5, 0.0734], ["N", 0.1667, 0.8333, 0.0734], ["N", 0.0, 0.0, 0.0734], ["N", 0.1667, 0.3333, 0.0734], ["N", 0.3333, 0.6667, 0.0734], ["N", 0.3333, 0.1667, 0.0734], ["N", 0.5, 0.5, 0.0734], ["N", 0.6667, 0.8333, 0.0734], ["N", 0.5, 0.0, 0.0734], ["N", 0.6667, 0.3333, 0.0734], ["N", 0.8333, 0.6667, 0.0734], ["N", 0.8333, 0.1667, 0.0734], ["Ga", 0.0, 0.5, 0.1178], ["Ga", 0.1667, 0.8333, 0.1178], ["Ga", 0.0, 0.0, 0.1178], ["Ga", 0.1667, 0.3333, 0.1178], ["Ga", 0.3333, 0.6667, 0.1178], ["Ga", 0.3333, 0.1667, 0.1178], ["Ga", 0.5, 0.5, 0.1178], ["Ga", 0.6667, 0.8333, 0.1178], ["Ga", 0.5, 0.0, 0.1178], ["Ga", 0.6667, 0.3333, 0.1178], ["Ga", 0.8333, 0.6667, 0.1178], ["Ga", 0.8333, 0.1667, 0.1178], ["N", 0.1667, 0.6667, 0.1324], ["N", 0.3333, 1.0, 0.1324], ["N", 0.1667, 0.1667, 0.1324], ["N", 0.3333, 0.5, 0.1324], ["N", 0.5, 0.8333, 0.1324], ["N", 0.5, 0.3333, 0.1324], ["N", 0.6667, 0.6667, 0.1324], ["N", 0.8333, 1.0, 0.1324], ["N", 0.6667, 0.1667, 0.1324], ["N", 0.8333, 0.5, 0.1324], ["N", 0.0, 0.8333, 0.1324], ["N", 1.0, 0.3333, 0.1324], ["Ga", 0.1667, 0.6667, 0.1768], ["Ga", 0.3333, 1.0, 0.1768], ["Ga", 0.1667, 0.1667, 0.1768], ["Ga", 0.3333, 0.5, 0.1768], ["Ga", 0.5, 0.8333, 0.1768], ["Ga", 0.5, 0.3333, 0.1768], ["Ga", 0.6667, 0.6667, 0.1768], ["Ga", 0.8333, 1.0, 0.1768], ["Ga", 0.6667, 0.1667, 0.1768], ["Ga", 0.8333, 0.5, 0.1768], ["Ga", 0.0, 0.8333, 0.1768], ["Ga", 1.0, 0.3333, 0.1768], ["N", 0.0, 0.5, 0.1913], ["N", 0.1667, 0.8333, 0.1913], ["N", 0.0, 0.0, 0.1913], ["N", 0.1667, 0.3333, 0.1913], ["N", 0.3333, 0.6667, 0.1913], ["N", 0.3333, 0.1667, 0.1913], ["N", 0.5, 0.5, 0.1913], ["N", 0.6667, 0.8333, 0.1913], ["N", 0.5, 0.0, 0.1913], ["N", 0.6667, 0.3333, 0.1913], ["N", 0.8333, 0.6667, 0.1913], ["N", 0.8333, 0.1667, 0.1913], ["Ga", 0.0, 0.5, 0.2357], ["Ga", 0.1667, 0.8333, 0.2357], ["Ga", 0.0, 0.0, 0.2357], ["Ga", 0.1667, 0.3333, 0.2357], ["Ga", 0.3333, 0.6667, 0.2357], ["Ga", 0.3333, 0.1667, 0.2357], ["Ga", 0.5, 0.5, 0.2357], ["Ga", 0.6667, 0.8333, 0.2357], ["Ga", 0.5, 0.0, 0.2357], ["Ga", 0.6667, 0.3333, 0.2357], ["Ga", 0.8333, 0.6667, 0.2357], ["Ga", 0.8333, 0.1667, 0.2357], ["N", 0.1667, 0.6667, 0.2502], ["N", 0.3333, 1.0, 0.2502], ["N", 0.1667, 0.1667, 0.2502], ["N", 0.3333, 0.5, 0.2502], ["N", 0.5, 0.8333, 0.2502], ["N", 0.5, 0.3333, 0.2502], ["N", 0.6667, 0.6667, 0.2502], ["N", 0.8333, 1.0, 0.2502], ["N", 0.6667, 0.1667, 0.2502], ["N", 0.8333, 0.5, 0.2502], ["N", 0.0, 0.8333, 0.2502], ["N", 1.0, 0.3333, 0.2502], ["H", 0.3333, 1.0, 0.2733], ["H", 0.1667, 0.1667, 0.2733], ["H", 0.3333, 0.5, 0.2733], ["H", 0.5, 0.8333, 0.2733], ["H", 0.6667, 0.6667, 0.2733], ["H", 0.6667, 0.1667, 0.2733], ["H", 0.8333, 0.5, 0.2733], ["H", 0.0, 0.8333, 0.2733], ["H", 1.0, 0.3333, 0.2733], ["O", 0.0189, 0.3374, 0.8898], ["Be", 0.4978, 0.8379, 0.69], ["O", 0.2229, 0.3224, 0.7392], ["Be", 0.889, 0.3044, 0.7394], ["O", 0.7005, 0.3918, 0.7739], ["Be", 0.6944, 0.5621, 0.9423], ["O", 0.9091, 0.5084, 0.8092], ["Be", 0.2476, 0.6835, 0.8657], ["O", 0.6966, 0.2284, 0.8165], ["Y", 0.3557, 0.5233, 0.9206], ["O", 0.3899, 0.7542, 0.8439], ["Be", 0.4187, 0.945, 0.7974], ["Be", 0.7668, 0.3789, 0.8037], ["O", 0.8639, 0.6884, 0.6844], ["Be", 0.912, 0.8434, 0.704], ["Be", 0.2145, 0.2164, 0.9449], ["Be", 0.6413, 0.6527, 0.8914], ["O", 0.8411, 0.4698, 0.8668], ["O", 0.1333, 0.801, 0.9557], ["Be", 0.5705, 0.7069, 0.9498], ["O", 0.6299, 0.2927, 0.9597], ["O", 0.3484, 0.2172, 0.9609], ["Be", 0.004, 0.3325, 0.6801], ["O", 0.6757, 0.6368, 0.7738], ["Be", 0.1409, 0.4573, 0.8289], ["Be", 0.55, 0.5577, 0.7546], ["O", 0.7789, 0.7773, 0.8192], ["Be", 0.3155, 0.28, 0.7593], ["Be", 0.3801, 0.8016, 0.7466], ["O", 0.2425, 0.6024, 0.8972], ["O", 0.0111, 0.2924, 0.8277], ["O", 0.9128, 0.1677, 0.7232], ["Be", 0.4266, 0.0885, 0.7474], ["O", 0.6702, 0.9858, 0.7983], ["O", 0.5378, 0.8527, 0.7274], ["Y", 0.1664, 0.1376, 0.7073], ["O", 0.7984, 0.1601, 0.9611], ["O", 0.8609, 0.1872, 0.6716], ["O", 0.3221, 0.9284, 0.7312], ["O", 0.5576, 0.5466, 0.9576], ["Be", 0.8299, 0.55, 0.8936], ["O", 0.4909, 0.96, 0.8896], ["Be", 0.561, 0.13, 0.8948], ["O", 0.9859, 0.7402, 0.8504], ["O", 0.2759, 0.1176, 0.7483], ["O", 0.9777, 0.6485, 0.7556], ["O", 0.4761, 0.9722, 0.6778], ["Y", 0.7614, 0.9858, 0.7553], ["Be", 0.5564, 0.3627, 0.7837], ["Be", 0.1926, 0.9423, 0.7466], ["Y", 0.666, 0.1623, 0.6974], ["Y", 0.0455, 0.6535, 0.7089], ["Y", 0.8136, 0.2587, 0.8613], ["O", 0.9708, 0.6633, 0.9091], ["Be", 0.6421, 0.6591, 0.8055], ["O", 0.1397, 0.319, 0.678], ["Y", 0.1742, 0.9516, 0.8408], ["O", 0.5215, 0.0139, 0.9551], ["Be", 0.6523, 0.1184, 0.789], ["O", 0.1748, 0.3407, 0.9572], ["O", 0.4749, 0.3956, 0.7589], ["Y", 0.9771, 0.3207, 0.9374], ["O", 0.1385, 0.9281, 0.7872], ["O", 0.4454, 0.4285, 0.6776], ["O", 0.1055, 0.5595, 0.8495], ["O", 0.4973, 0.2986, 0.8152], ["Be", 0.8971, 0.0926, 0.6921], ["Y", 0.958, 0.8804, 0.9294], ["O", 0.2501, 0.6396, 0.7366], ["O", 0.0536, 0.8912, 0.7254], ["O", 0.8113, 0.3687, 0.7214], ["Be", 0.3196, 0.9545, 0.6921], ["O", 0.0129, 0.4262, 0.7601], ["O", 0.5414, 0.6067, 0.7226], ["O", 0.9871, 0.9858, 0.8509], ["Be", 0.1344, 0.4806, 0.8771], ["O", 0.5713, 0.7167, 0.9137], ["Be", 0.9528, 0.527, 0.7756], ["O", 0.58, 0.216, 0.8652], ["Y", 0.6028, 0.428, 0.7075], ["O", 0.5034, 0.5368, 0.8724], ["Be", 0.6657, 0.1747, 0.9476], ["O", 0.7123, 0.1871, 0.9118], ["Be", 0.1747, 0.5495, 0.7645], ["Be", 0.6943, 0.293, 0.7486], ["Be", 0.9942, 0.648, 0.9445], ["Be", 0.5398, 0.1804, 0.8309], ["Y", 0.3187, 0.5104, 0.706], ["Be", 0.1418, 0.0681, 0.7791], ["Be", 0.6355, 0.7707, 0.7131], ["O", 0.2395, 0.2265, 0.7935], ["Y", 0.679, 0.9648, 0.9192], ["Be", 0.4787, 0.2269, 0.9465], ["O", 0.6469, 0.8487, 0.6795], ["O", 0.2694, 0.286, 0.9094], ["Y", 0.1088, 0.2066, 0.8705], ["O", 0.9193, 0.0387, 0.9079], ["O", 0.7815, 0.789, 0.8779], ["O", 0.2338, 0.8176, 0.8726], ["O", 0.4942, 0.0739, 0.7772], ["Be", 0.3423, 0.2473, 0.8193], ["O", 0.9626, 1.0, 0.6809], ["O", 0.8429, 0.6558, 0.9579], ["Be", 0.864, 0.9636, 0.8759], ["O", 0.0237, 0.48, 0.6769], ["Y", 0.3099, 0.9229, 0.9209], ["O", 0.4937, 0.629, 0.8164], ["O", 0.3731, 0.6889, 0.6771], ["O", 0.2209, 0.5317, 0.7967], ["O", 0.127, 0.9307, 0.8979], ["Be", 0.0668, 0.7713, 0.8842], ["Be", 0.3982, 0.8983, 0.859], ["O", 0.2507, 0.4424, 0.8518], ["O", 0.4105, 0.6744, 0.9592], ["Y", 0.6315, 0.8583, 0.837], ["Y", 0.9073, 0.7905, 0.7709], ["O", 0.3075, 0.099, 0.6798], ["O", 0.6452, 0.3174, 0.6731], ["O", 0.4515, 0.1574, 0.9149], ["O", 0.9916, 0.5087, 0.9569], ["O", 0.411, 0.0003, 0.8307], ["O", 0.7926, 0.8358, 0.7268], ["O", 0.6887, 0.5346, 0.9075], ["O", 0.7593, 0.023, 0.8672], ["O", 0.9857, 0.0429, 0.7722], ["Y", 0.4695, 0.3219, 0.8816], ["Be", 0.9598, 0.571, 0.8432], ["Y", 0.0653, 0.2695, 0.7826], ["Be", 0.4113, 0.5433, 0.8469], ["O", 0.7067, 0.8456, 0.9599], ["Be", 0.3601, 0.6815, 0.8074], ["O", 0.7523, 0.1871, 0.759], ["O", 0.0738, 0.0571, 0.959], ["O", 0.5481, 0.2173, 0.729], ["Be", 0.8782, 0.8059, 0.8485], ["O", 0.2859, 0.1852, 0.8504], ["O", 0.3829, 0.8012, 0.7838], ["O", 0.1886, 0.8197, 0.6779]]}, "structure_after_r2scan": {"lattice_angstrom": [[9.567, 5.524, 0.0], [-9.567, 5.524, 0.0], [0.0, 0.0, 44.079]], "sites_fractional": [["Ga", 0.0006, 0.4982, 0.6355], ["Ga", 0.1651, 0.8291, 0.637], ["Ga", 0.9916, 0.9951, 0.6375], ["Ga", 0.1647, 0.3289, 0.6354], ["Ga", 0.3325, 0.6668, 0.6365], ["Ga", 0.3303, 0.1564, 0.6394], ["Ga", 0.4889, 0.4862, 0.638], ["Ga", 0.6588, 0.8277, 0.6386], ["Ga", 0.4901, 0.9901, 0.6349], ["Ga", 0.6617, 0.3322, 0.6327], ["Ga", 0.8335, 0.6666, 0.6416], ["Ga", 0.8312, 0.1626, 0.6298], ["N", 0.1653, 0.6639, 0.6215], ["N", 0.3286, 0.9948, 0.6211], ["N", 0.1631, 0.16, 0.6237], ["N", 0.3294, 0.4972, 0.6222], ["N", 0.4986, 0.8301, 0.6208], ["N", 0.4899, 0.324, 0.621], ["N", 0.6622, 0.6594, 0.6255], ["N", 0.8268, 0.9909, 0.6212], ["N", 0.6601, 0.1603, 0.6213], ["N", 0.8338, 0.5024, 0.6229], ["N", 0.9965, 0.831, 0.6239], ["N", 0.0002, 0.3321, 0.6198], ["Ga", 0.1673, 0.6669, 0.5776], ["Ga", 0.3325, 0.9999, 0.5775], ["Ga", 0.1667, 0.1654, 0.5785], ["Ga", 0.3333, 0.5002, 0.5779], ["Ga", 0.5003, 0.8329, 0.5773], ["Ga", 0.4971, 0.3319, 0.5774], ["Ga", 0.6664, 0.6654, 0.5795], ["Ga", 0.8324, 0.9969, 0.5771], ["Ga", 0.6644, 0.1653, 0.5768], ["Ga", 0.8344, 0.5021, 0.5781], ["Ga", 0.9993, 0.8326, 0.5788], ["Ga", 0.0016, 0.3348, 0.5763], ["N", 0.0, 0.5, 0.5631], ["N", 0.1667, 0.8333, 0.5631], ["N", 0.0, 0.0, 0.5631], ["N", 0.1667, 0.3333, 0.5631], ["N", 0.3333, 0.6667, 0.5631], ["N", 0.3333, 0.1667, 0.5631], ["N", 0.5, 0.5, 0.5631], ["N", 0.6667, 0.8333, 0.5631], ["N", 0.5, 0.0, 0.5631], ["N", 0.6667, 0.3333, 0.5631], ["N", 0.8333, 0.6667, 0.5631], ["N", 0.8333, 0.1667, 0.5631], ["Ga", 0.0, 0.5, 0.5187], ["Ga", 0.1667, 0.8333, 0.5187], ["Ga", 0.0, 0.0, 0.5187], ["Ga", 0.1667, 0.3333, 0.5187], ["Ga", 0.3333, 0.6667, 0.5187], ["Ga", 0.3333, 0.1667, 0.5187], ["Ga", 0.5, 0.5, 0.5187], ["Ga", 0.6667, 0.8333, 0.5187], ["Ga", 0.5, 0.0, 0.5187], ["Ga", 0.6667, 0.3333, 0.5187], ["Ga", 0.8333, 0.6667, 0.5187], ["Ga", 0.8333, 0.1667, 0.5187], ["N", 0.1667, 0.6667, 0.5042], ["N", 0.3333, 1.0, 0.5042], ["N", 0.1667, 0.1667, 0.5042], ["N", 0.3333, 0.5, 0.5042], ["N", 0.5, 0.8333, 0.5042], ["N", 0.5, 0.3333, 0.5042], ["N", 0.6667, 0.6667, 0.5042], ["N", 0.8333, 1.0, 0.5042], ["N", 0.6667, 0.1667, 0.5042], ["N", 0.8333, 0.5, 0.5042], ["N", 0.0, 0.8333, 0.5042], ["N", 1.0, 0.3333, 0.5042], ["Ga", 0.1667, 0.6667, 0.4598], ["Ga", 0.3333, 1.0, 0.4598], ["Ga", 0.1667, 0.1667, 0.4598], ["Ga", 0.3333, 0.5, 0.4598], ["Ga", 0.5, 0.8333, 0.4598], ["Ga", 0.5, 0.3333, 0.4598], ["Ga", 0.6667, 0.6667, 0.4598], ["Ga", 0.8333, 1.0, 0.4598], ["Ga", 0.6667, 0.1667, 0.4598], ["Ga", 0.8333, 0.5, 0.4598], ["Ga", 0.0, 0.8333, 0.4598], ["Ga", 1.0, 0.3333, 0.4598], ["N", 0.0, 0.5, 0.4452], ["N", 0.1667, 0.8333, 0.4452], ["N", 0.0, 0.0, 0.4452], ["N", 0.1667, 0.3333, 0.4452], ["N", 0.3333, 0.6667, 0.4452], ["N", 0.3333, 0.1667, 0.4452], ["N", 0.5, 0.5, 0.4452], ["N", 0.6667, 0.8333, 0.4452], ["N", 0.5, 0.0, 0.4452], ["N", 0.6667, 0.3333, 0.4452], ["N", 0.8333, 0.6667, 0.4452], ["N", 0.8333, 0.1667, 0.4452], ["Ga", 0.0, 0.5, 0.4008], ["Ga", 0.1667, 0.8333, 0.4008], ["Ga", 0.0, 0.0, 0.4008], ["Ga", 0.1667, 0.3333, 0.4008], ["Ga", 0.3333, 0.6667, 0.4008], ["Ga", 0.3333, 0.1667, 0.4008], ["Ga", 0.5, 0.5, 0.4008], ["Ga", 0.6667, 0.8333, 0.4008], ["Ga", 0.5, 0.0, 0.4008], ["Ga", 0.6667, 0.3333, 0.4008], ["Ga", 0.8333, 0.6667, 0.4008], ["Ga", 0.8333, 0.1667, 0.4008], ["N", 0.1667, 0.6667, 0.3863], ["N", 0.3333, 1.0, 0.3863], ["N", 0.1667, 0.1667, 0.3863], ["N", 0.3333, 0.5, 0.3863], ["N", 0.5, 0.8333, 0.3863], ["N", 0.5, 0.3333, 0.3863], ["N", 0.6667, 0.6667, 0.3863], ["N", 0.8333, 1.0, 0.3863], ["N", 0.6667, 0.1667, 0.3863], ["N", 0.8333, 0.5, 0.3863], ["N", 0.0, 0.8333, 0.3863], ["N", 1.0, 0.3333, 0.3863], ["H", 0.3333, 1.0, 0.3632], ["H", 0.1667, 0.1667, 0.3632], ["H", 0.3333, 0.5, 0.3632], ["H", 0.5, 0.8333, 0.3632], ["H", 0.6667, 0.6667, 0.3632], ["H", 0.6667, 0.1667, 0.3632], ["H", 0.8333, 0.5, 0.3632], ["H", 0.0, 0.8333, 0.3632], ["H", 1.0, 0.3333, 0.3632], ["Ga", 0.0025, 0.5064, 0.9997], ["Ga", 0.1653, 0.8327, 0.9977], ["Ga", 0.0147, 0.0148, 0.9994], ["Ga", 0.1725, 0.3401, 0.0002], ["Ga", 0.3471, 0.6717, 0.9983], ["Ga", 0.3363, 0.1757, 0.0019], ["Ga", 0.5084, 0.5069, 0.9996], ["Ga", 0.6786, 0.8433, 0.0011], ["Ga", 0.5041, 0.0017, 0.9978], ["Ga", 0.6656, 0.3326, 0.0009], ["Ga", 0.8348, 0.6698, 0.0007], ["Ga", 0.8302, 0.1668, 0.0022], ["N", 0.1752, 0.6705, 0.0129], ["N", 0.3342, 0.0019, 0.0121], ["N", 0.1731, 0.177, 0.0164], ["N", 0.34, 0.5034, 0.0143], ["N", 0.5079, 0.8404, 0.0145], ["N", 0.5053, 0.341, 0.0155], ["N", 0.672, 0.6728, 0.0155], ["N", 0.8449, 0.0083, 0.015], ["N", 0.6645, 0.1669, 0.0159], ["N", 0.8341, 0.5014, 0.0145], ["N", 0.0032, 0.839, 0.0136], ["N", 0.0021, 0.338, 0.0135], ["Ga", 0.1686, 0.6676, 0.0579], ["Ga", 0.3336, 0.9996, 0.0577], ["Ga", 0.1671, 0.1679, 0.0596], ["Ga", 0.3345, 0.5005, 0.0585], ["Ga", 0.5008, 0.8345, 0.0584], ["Ga", 0.501, 0.3351, 0.0592], ["Ga", 0.6671, 0.6671, 0.0591], ["Ga", 0.8351, 0.0008, 0.059], ["Ga", 0.6654, 0.1661, 0.0593], ["Ga", 0.8331, 0.4999, 0.0588], ["Ga", 0.0006, 0.8344, 0.0582], ["Ga", 0.0006, 0.3342, 0.0585], ["N", 0.0, 0.5, 0.0734], ["N", 0.1667, 0.8333, 0.0734], ["N", 0.0, 0.0, 0.0734], ["N", 0.1667, 0.3333, 0.0734], ["N", 0.3333, 0.6667, 0.0734], ["N", 0.3333, 0.1667, 0.0734], ["N", 0.5, 0.5, 0.0734], ["N", 0.6667, 0.8333, 0.0734], ["N", 0.5, 0.0, 0.0734], ["N", 0.6667, 0.3333, 0.0734], ["N", 0.8333, 0.6667, 0.0734], ["N", 0.8333, 0.1667, 0.0734], ["Ga", 0.0, 0.5, 0.1178], ["Ga", 0.1667, 0.8333, 0.1178], ["Ga", 0.0, 0.0, 0.1178], ["Ga", 0.1667, 0.3333, 0.1178], ["Ga", 0.3333, 0.6667, 0.1178], ["Ga", 0.3333, 0.1667, 0.1178], ["Ga", 0.5, 0.5, 0.1178], ["Ga", 0.6667, 0.8333, 0.1178], ["Ga", 0.5, 0.0, 0.1178], ["Ga", 0.6667, 0.3333, 0.1178], ["Ga", 0.8333, 0.6667, 0.1178], ["Ga", 0.8333, 0.1667, 0.1178], ["N", 0.1667, 0.6667, 0.1324], ["N", 0.3333, 1.0, 0.1324], ["N", 0.1667, 0.1667, 0.1324], ["N", 0.3333, 0.5, 0.1324], ["N", 0.5, 0.8333, 0.1324], ["N", 0.5, 0.3333, 0.1324], ["N", 0.6667, 0.6667, 0.1324], ["N", 0.8333, 1.0, 0.1324], ["N", 0.6667, 0.1667, 0.1324], ["N", 0.8333, 0.5, 0.1324], ["N", 0.0, 0.8333, 0.1324], ["N", 1.0, 0.3333, 0.1324], ["Ga", 0.1667, 0.6667, 0.1768], ["Ga", 0.3333, 1.0, 0.1768], ["Ga", 0.1667, 0.1667, 0.1768], ["Ga", 0.3333, 0.5, 0.1768], ["Ga", 0.5, 0.8333, 0.1768], ["Ga", 0.5, 0.3333, 0.1768], ["Ga", 0.6667, 0.6667, 0.1768], ["Ga", 0.8333, 1.0, 0.1768], ["Ga", 0.6667, 0.1667, 0.1768], ["Ga", 0.8333, 0.5, 0.1768], ["Ga", 0.0, 0.8333, 0.1768], ["Ga", 1.0, 0.3333, 0.1768], ["N", 0.0, 0.5, 0.1913], ["N", 0.1667, 0.8333, 0.1913], ["N", 0.0, 0.0, 0.1913], ["N", 0.1667, 0.3333, 0.1913], ["N", 0.3333, 0.6667, 0.1913], ["N", 0.3333, 0.1667, 0.1913], ["N", 0.5, 0.5, 0.1913], ["N", 0.6667, 0.8333, 0.1913], ["N", 0.5, 0.0, 0.1913], ["N", 0.6667, 0.3333, 0.1913], ["N", 0.8333, 0.6667, 0.1913], ["N", 0.8333, 0.1667, 0.1913], ["Ga", 0.0, 0.5, 0.2357], ["Ga", 0.1667, 0.8333, 0.2357], ["Ga", 0.0, 0.0, 0.2357], ["Ga", 0.1667, 0.3333, 0.2357], ["Ga", 0.3333, 0.6667, 0.2357], ["Ga", 0.3333, 0.1667, 0.2357], ["Ga", 0.5, 0.5, 0.2357], ["Ga", 0.6667, 0.8333, 0.2357], ["Ga", 0.5, 0.0, 0.2357], ["Ga", 0.6667, 0.3333, 0.2357], ["Ga", 0.8333, 0.6667, 0.2357], ["Ga", 0.8333, 0.1667, 0.2357], ["N", 0.1667, 0.6667, 0.2502], ["N", 0.3333, 1.0, 0.2502], ["N", 0.1667, 0.1667, 0.2502], ["N", 0.3333, 0.5, 0.2502], ["N", 0.5, 0.8333, 0.2502], ["N", 0.5, 0.3333, 0.2502], ["N", 0.6667, 0.6667, 0.2502], ["N", 0.8333, 1.0, 0.2502], ["N", 0.6667, 0.1667, 0.2502], ["N", 0.8333, 0.5, 0.2502], ["N", 0.0, 0.8333, 0.2502], ["N", 1.0, 0.3333, 0.2502], ["H", 0.3333, 1.0, 0.2733], ["H", 0.1667, 0.1667, 0.2733], ["H", 0.3333, 0.5, 0.2733], ["H", 0.5, 0.8333, 0.2733], ["H", 0.6667, 0.6667, 0.2733], ["H", 0.6667, 0.1667, 0.2733], ["H", 0.8333, 0.5, 0.2733], ["H", 0.0, 0.8333, 0.2733], ["H", 1.0, 0.3333, 0.2733], ["O", 0.0104, 0.3311, 0.8895], ["Be", 0.4901, 0.8352, 0.6904], ["O", 0.2131, 0.3185, 0.7391], ["Be", 0.8796, 0.2983, 0.7395], ["O", 0.6892, 0.3838, 0.7739], ["Be", 0.69, 0.5632, 0.9425], ["O", 0.8971, 0.5004, 0.8094], ["Be", 0.2371, 0.6782, 0.8656], ["O", 0.6851, 0.221, 0.8167], ["Y", 0.3496, 0.5208, 0.9203], ["O", 0.3803, 0.7485, 0.8441], ["Be", 0.4102, 0.9379, 0.7975], ["Be", 0.7544, 0.3713, 0.8039], ["O", 0.8563, 0.6851, 0.6845], ["Be", 0.902, 0.8366, 0.7043], ["Be", 0.2091, 0.2151, 0.945], ["Be", 0.633, 0.6484, 0.8913], ["O", 0.8336, 0.4658, 0.8676], ["O", 0.1293, 0.8012, 0.9559], ["Be", 0.5637, 0.7052, 0.9498], ["O", 0.6242, 0.2897, 0.9597], ["O", 0.3441, 0.2176, 0.9611], ["Be", 0.9984, 0.3302, 0.6798], ["O", 0.6647, 0.6272, 0.7738], ["Be", 0.1305, 0.4516, 0.8288], ["Be", 0.5385, 0.5506, 0.7548], ["O", 0.771, 0.772, 0.8183], ["Be", 0.3037, 0.2745, 0.7595], ["Be", 0.3727, 0.7907, 0.7472], ["O", 0.2323, 0.596, 0.8972], ["O", 0.001, 0.2875, 0.8277], ["O", 0.9022, 0.1608, 0.723], ["Be", 0.4192, 0.0791, 0.7471], ["O", 0.6599, 0.9778, 0.7985], ["O", 0.5276, 0.8473, 0.7277], ["Y", 0.1527, 0.1311, 0.7082], ["O", 0.7972, 0.1635, 0.9609], ["O", 0.8552, 0.1856, 0.6715], ["O", 0.3107, 0.9258, 0.7309], ["O", 0.5532, 0.5464, 0.9578], ["Be", 0.8237, 0.5496, 0.8937], ["O", 0.4828, 0.9558, 0.8893], ["Be", 0.5528, 0.1257, 0.8947], ["O", 0.9762, 0.7348, 0.8506], ["O", 0.2618, 0.1124, 0.7486], ["O", 0.9657, 0.6417, 0.7557], ["O", 0.4691, 0.97, 0.678], ["Y", 0.7504, 0.9803, 0.7555], ["Be", 0.5452, 0.3562, 0.7835], ["Be", 0.1824, 0.9389, 0.7467], ["Y", 0.6593, 0.1615, 0.6967], ["Y", 0.0404, 0.6525, 0.7095], ["Y", 0.8049, 0.2541, 0.8613], ["O", 0.9653, 0.6623, 0.9094], ["Be", 0.6324, 0.6527, 0.8054], ["O", 0.1337, 0.3164, 0.678], ["Y", 0.1642, 0.9456, 0.8401], ["O", 0.5189, 0.0123, 0.9552], ["Be", 0.6432, 0.1115, 0.7893], ["O", 0.1695, 0.3395, 0.9574], ["O", 0.4638, 0.3881, 0.7585], ["Y", 0.9743, 0.3242, 0.937], ["O", 0.1282, 0.9229, 0.7871], ["O", 0.4421, 0.4281, 0.6778], ["O", 0.0963, 0.5541, 0.8494], ["O", 0.4859, 0.2917, 0.8149], ["Be", 0.8868, 0.0874, 0.6919], ["Y", 0.9539, 0.8787, 0.9297], ["O", 0.2413, 0.6334, 0.7369], ["O", 0.0434, 0.8848, 0.7253], ["O", 0.8009, 0.3619, 0.7218], ["Be", 0.3102, 0.952, 0.6924], ["O", 0.0027, 0.4206, 0.7601], ["O", 0.5316, 0.6028, 0.7231], ["O", 0.9776, 0.979, 0.8509], ["Be", 0.1287, 0.4734, 0.8765], ["O", 0.5646, 0.7146, 0.9137], ["Be", 0.9394, 0.5194, 0.7756], ["O", 0.5698, 0.2116, 0.8652], ["Y", 0.5957, 0.4237, 0.7085], ["O", 0.4915, 0.5306, 0.8732], ["Be", 0.6608, 0.1725, 0.9475], ["O", 0.7039, 0.1827, 0.9116], ["Be", 0.1639, 0.5427, 0.7648], ["Be", 0.6843, 0.2846, 0.7489], ["Be", 0.99, 0.6475, 0.9447], ["Be", 0.5293, 0.1743, 0.831], ["Y", 0.3111, 0.5059, 0.7063], ["Be", 0.1321, 0.0634, 0.7788], ["Be", 0.6275, 0.7658, 0.7134], ["O", 0.2277, 0.2213, 0.7937], ["Y", 0.6741, 0.9629, 0.9189], ["Be", 0.4728, 0.2244, 0.9465], ["O", 0.6408, 0.848, 0.6799], ["O", 0.2604, 0.281, 0.9095], ["Y", 0.0979, 0.1988, 0.8706], ["O", 0.9104, 0.0307, 0.9076], ["O", 0.7674, 0.7838, 0.8764], ["O", 0.2249, 0.8127, 0.8725], ["O", 0.4857, 0.0649, 0.7768], ["Be", 0.3314, 0.2417, 0.8192], ["O", 0.9532, 0.9957, 0.6807], ["O", 0.8386, 0.6553, 0.9582], ["Be", 0.8544, 0.9573, 0.8756], ["O", 0.018, 0.478, 0.6773], ["Y", 0.3028, 0.919, 0.9205], ["O", 0.4844, 0.6218, 0.8169], ["O", 0.3668, 0.6862, 0.6773], ["O", 0.211, 0.5253, 0.7968], ["O", 0.1211, 0.9283, 0.8979], ["Be", 0.0601, 0.7692, 0.8841], ["Be", 0.3895, 0.8935, 0.8587], ["O", 0.24, 0.4368, 0.8523], ["O", 0.4042, 0.6724, 0.9591], ["Y", 0.6229, 0.8512, 0.8378], ["Y", 0.8961, 0.7848, 0.7711], ["O", 0.2978, 0.0968, 0.6801], ["O", 0.6404, 0.3187, 0.6733], ["O", 0.4435, 0.1531, 0.9152], ["O", 0.9892, 0.5102, 0.9574], ["O", 0.4018, 0.995, 0.8305], ["O", 0.7832, 0.8293, 0.7271], ["O", 0.6842, 0.5367, 0.9077], ["O", 0.7528, 0.0204, 0.867], ["O", 0.9752, 0.0369, 0.7719], ["Y", 0.4572, 0.315, 0.8815], ["Be", 0.9501, 0.5648, 0.8433], ["Y", 0.0522, 0.2622, 0.7828], ["Be", 0.4011, 0.5365, 0.8472], ["O", 0.7002, 0.8439, 0.9598], ["Be", 0.3502, 0.6745, 0.8076], ["O", 0.7454, 0.182, 0.7599], ["O", 0.0695, 0.0562, 0.9589], ["O", 0.5384, 0.209, 0.729], ["Be", 0.8684, 0.8005, 0.8479], ["O", 0.2756, 0.1788, 0.8505], ["O", 0.3726, 0.7934, 0.784], ["O", 0.1815, 0.8172, 0.6779]]}, "definitions": "The barrier for holes is the channel's valence edge less the insulator's, and that for electrons is the insulator's conduction edge less the channel's. By our own rule, the glass's valence edge passes over one filled level for every 20 anions, which in oxides usually puts it 0.2 to 0.7 eV under the highest, and with nitrogen can put it further. Its conduction edge passes over up to as many empty levels that are spread over fewer than ten atoms.", "run_times": ["r²SCAN and HSE06 on the channel's crystal (4 atoms): 11 s on 16 vCPUs (Intel Xeon).", "melt, quench and vibrations of the glass with PET-MAD, 6 runs (129 atoms): 2,192 to 3,341 s each on 4 vCPUs (AMD EPYC).", "r²SCAN relaxation of the glass in the DFT code, 6 runs (129 atoms): 73 to 225 s each on 16 vCPUs (AMD EPYC, Intel Xeon).", "levels of the glass in the DFT code, once with HSE06 and twice with dielectric-dependent PBE0, 6 runs (129 atoms): 179 to 435 s each on 16 vCPUs (AMD EPYC, Intel Xeon).", "melt and quench of the insulator on the channel with PET-MAD, 10 runs (306 atoms): 1,515 to 4,765 s each on 16 vCPUs (AMD EPYC).", "r²SCAN relaxation of the stack in the DFT code, 10 runs (396 atoms): 305 to 445 s each on 16 vCPUs (AMD EPYC)."]}